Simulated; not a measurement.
{"material": "amorphous Si₀.₈La₀.₂O₁.₉ on GaN", "family": "amorphous insulators on GaN and silicon carbide", "design": {"channel": "GaN", "host": "Si", "guest": "La", "share": 0.2, "nitrogen": 0}, "what": "one cell of amorphous Si₀.₈La₀.₂O₁.₉", "formula": "La8O76Si32", "method": "Quenched from the melt with the learned potential PET-MAD, which also gave the vibrations, and relaxed with its cell in r²SCAN (our DFT code). The gap with vibrations is from one snapshot, so its difference from the gap at rest is noisy. A gap is at Γ. It passes over one filled level for every 20 anions, and up to as many empty ones that are spread over fewer than ten atoms. The optical permittivity is from r²SCAN in VASP.", "check_against_measurements": {"summary": "Barriers for holes were compared with 18 photoemission values from three groups, mostly of simple oxides on GaN. A change of insulator within one group's values was 0.63 eV off, against 1.03 eV for predicting no change, but among the metal oxides alone it was hardly better than predicting no change. Barriers for electrons failed the same check (1.6 eV off, no better than no change), and oxynitrides, the interface's own dipole and the other properties are unchecked.", "properties": {"barrier for holes": {"bar": "missed, with an error in a change of 0.63 eV, where 0.5 was allowed and predicting no change gives 1.03", "least_change_taken_as_resolved": "0.65 eV"}}, "failed": {"barrier for electrons": "an error in a change of 1.63 eV, against a bar of 0.50 and 1.60 for predicting no change"}}, "known_limit": "Against 12 measured cases on GaN and SiC, ten of this method's conduction edges were within about 0.8 eV, as often high as low. MgO's was about 3 eV too low, and that of an oxide of Al and Ti 1.5 eV too high. So a change in the barrier for electrons between insulators was no better than predicting none.", "caveats": ["By our own rule, a cell is partly crystallised if its cations' strongest Bragg peak is over half a perfect crystal's. Glassy ones have 0.15 to 0.4 of it, and some lie between.", "The hybrid's gaps of these glasses can miss those of real films by about 2 eV either way. Silica's is 9.9 eV against a measured 8.9 (Afanas'ev and Stesmans, 2000), and MgO's barriers on GaN are 2.3 eV for holes and 0.1 for electrons, against a measured 1.2 and 2.8 (Supardan and colleagues, 2019)."], "quench_ps": 13.8, "partly_crystallised": false, "density_g_cm3": 3.185, "optical_permittivity_zz": 2.58, "gap_ev": {"r2scan": 5.115, "hse06": 6.181, "dielectric_dependent_pbe0": 8.28, "dielectric_dependent_pbe0_with_vibrations": 7.98}, "cations": {"La": {"anions_around": 6.875, "median_bond_angstrom": 2.586}, "Si": {"anions_around": 4.031, "median_bond_angstrom": 1.625}}, "largest_force_left_ev_angstrom": 0.117, "structure_from_learned_potential": {"lattice_angstrom": [[11.923, 0.0, 0.0], [0.0, 11.923, 0.0], [0.0, 0.0, 11.923]], "sites_fractional": [["La", 0.8866, 0.0037, 0.5416], ["O", 0.7709, 0.0269, 0.9312], ["O", 0.6628, 0.4066, 0.1431], ["O", 0.3832, 0.9754, 0.6261], ["O", 0.5625, 0.3376, 0.3387], ["O", 0.0261, 0.918, 0.8214], ["Si", 0.1399, 0.8184, 0.5527], ["La", 0.2586, 0.4147, 0.2835], ["O", 0.2936, 0.3626, 0.8058], ["Si", 0.5509, 0.8745, 0.3733], ["O", 0.2354, 0.459, 0.0816], ["O", 0.0356, 0.4829, 0.5073], ["Si", 0.5375, 0.2244, 0.8341], ["Si", 0.5108, 0.8214, 0.8611], ["O", 0.5475, 0.8085, 0.1804], ["O", 0.9663, 0.1761, 0.0789], ["O", 0.7974, 0.5671, 0.0651], ["Si", 0.1002, 0.1728, 0.4406], ["O", 0.4921, 0.1432, 0.5423], ["O", 0.0075, 0.2742, 0.4291], ["Si", 0.2641, 0.7508, 0.1308], ["La", 0.8951, 0.8032, 0.7534], ["O", 0.7987, 0.1874, 0.4439], ["O", 0.2342, 0.79, 0.2576], ["La", 0.3522, 0.3208, 0.9994], ["Si", 0.1527, 0.5497, 0.0242], ["O", 0.0168, 0.5362, 0.025], ["O", 0.2896, 0.1622, 0.1284], ["O", 0.8744, 0.2615, 0.2517], ["O", 0.5765, 0.4089, 0.5298], ["O", 0.5958, 0.9726, 0.2825], ["O", 0.1848, 0.5404, 0.8909], ["O", 0.8019, 0.8231, 0.5406], ["O", 0.3752, 0.3328, 0.4714], ["Si", 0.3051, 0.9141, 0.7196], ["Si", 0.599, 0.4093, 0.662], ["O", 0.3766, 0.6711, 0.1384], ["O", 0.1012, 0.6939, 0.511], ["O", 0.7441, 0.5642, 0.2738], ["Si", 0.0163, 0.4527, 0.6352], ["Si", 0.8931, 0.4914, 0.0077], ["O", 0.1182, 0.0614, 0.9618], ["Si", 0.8189, 0.9214, 0.0059], ["O", 0.1112, 0.0413, 0.1791], ["O", 0.7312, 0.414, 0.6976], ["O", 0.9385, 0.9614, 0.0615], ["Si", 0.8794, 0.2834, 0.3872], ["La", 0.3478, 0.018, 0.9927], ["O", 0.9718, 0.3287, 0.6719], ["O", 0.1388, 0.4714, 0.6901], ["La", 0.6176, 0.1517, 0.3821], ["Si", 0.9877, 0.2617, 0.7932], ["Si", 0.9674, 0.2929, 0.1547], ["Si", 0.7123, 0.7336, 0.4961], ["O", 0.0278, 0.8801, 0.5944], ["Si", 0.6971, 0.5383, 0.1508], ["O", 0.5965, 0.009, 0.6898], ["O", 0.612, 0.9086, 0.8654], ["Si", 0.0963, 0.0285, 0.828], ["Si", 0.5091, 0.0187, 0.592], ["Si", 0.5011, 0.7075, 0.1033], ["O", 0.1683, 0.6727, 0.0772], ["Si", 0.0322, 0.0568, 0.0709], ["O", 0.39, 0.8797, 0.8241], ["O", 0.4173, 0.1628, 0.8425], ["O", 0.4197, 0.844, 0.3703], ["O", 0.0464, 0.1394, 0.7654], ["O", 0.7678, 0.6102, 0.4806], ["O", 0.1884, 0.188, 0.3319], ["O", 0.4409, 0.3595, 0.1602], ["O", 0.4969, 0.7603, 0.9791], ["O", 0.5671, 0.9539, 0.4853], ["O", 0.5567, 0.2997, 0.9445], ["O", 0.6435, 0.7771, 0.3856], ["O", 0.5258, 0.7229, 0.774], ["O", 0.1654, 0.5594, 0.3442], ["Si", 0.8083, 0.5108, 0.7545], ["O", 0.5862, 0.6047, 0.114], ["O", 0.4286, 0.5106, 0.3629], ["Si", 0.0671, 0.5902, 0.427], ["Si", 0.2222, 0.1025, 0.231], ["O", 0.7304, 0.9163, 0.1123], ["O", 0.9479, 0.6048, 0.3584], ["O", 0.2839, 0.8602, 0.0561], ["O", 0.0805, 0.343, 0.1947], ["O", 0.2272, 0.0101, 0.7817], ["O", 0.9216, 0.5415, 0.6848], ["O", 0.2297, 0.8181, 0.6615], ["O", 0.2986, 0.0031, 0.287], ["O", 0.7341, 0.6279, 0.7532], ["O", 0.2133, 0.8792, 0.4547], ["O", 0.6151, 0.2026, 0.1862], ["O", 0.0808, 0.3412, 0.8601], ["O", 0.8499, 0.4805, 0.8788], ["Si", 0.8275, 0.5441, 0.3787], ["Si", 0.6005, 0.9312, 0.1476], ["O", 0.5364, 0.3029, 0.7191], ["O", 0.8332, 0.4108, 0.4079], ["O", 0.5227, 0.0036, 0.0684], ["O", 0.6125, 0.7068, 0.5851], ["Si", 0.6873, 0.0097, 0.8026], ["O", 0.0294, 0.059, 0.4363], ["Si", 0.1772, 0.4295, 0.8129], ["Si", 0.2895, 0.8784, 0.3432], ["Si", 0.6051, 0.6449, 0.703], ["La", 0.3312, 0.2381, 0.6338], ["O", 0.8317, 0.812, 0.9314], ["O", 0.8737, 0.2456, 0.8588], ["O", 0.5446, 0.5244, 0.7084], ["O", 0.7982, 0.975, 0.7274], ["La", 0.7475, 0.2174, 0.9991], ["O", 0.1747, 0.1917, 0.5508], ["O", 0.8884, 0.3678, 0.0661], ["Si", 0.4797, 0.4097, 0.4295], ["Si", 0.5651, 0.3279, 0.1993], ["O", 0.6481, 0.1442, 0.8309]]}, "structure_after_r2scan": {"lattice_angstrom": [[11.31, -0.258, 0.184], [-0.258, 12.217, 0.084], [0.184, 0.084, 12.18]], "sites_fractional": [["La", 0.8573, 0.9895, 0.5326], ["O", 0.7557, 0.0011, 0.9188], ["O", 0.5996, 0.4886, 0.2137], ["O", 0.4202, 0.0146, 0.6445], ["O", 0.5304, 0.3256, 0.3504], ["O", 0.0379, 0.9212, 0.8117], ["Si", 0.1419, 0.8348, 0.5486], ["La", 0.2527, 0.4328, 0.3257], ["O", 0.2742, 0.3508, 0.7982], ["Si", 0.5649, 0.8709, 0.3987], ["O", 0.2033, 0.4794, 0.1451], ["O", 0.0592, 0.4922, 0.5285], ["Si", 0.518, 0.2121, 0.8464], ["Si", 0.5106, 0.8185, 0.834], ["O", 0.5165, 0.8518, 0.1629], ["O", 0.934, 0.1416, 0.0753], ["O", 0.7685, 0.5189, 0.0641], ["Si", 0.0921, 0.1654, 0.4237], ["O", 0.5238, 0.1409, 0.4942], ["O", 0.0323, 0.2885, 0.4152], ["Si", 0.2712, 0.7569, 0.1096], ["La", 0.9054, 0.797, 0.7437], ["O", 0.7982, 0.2216, 0.4189], ["O", 0.2603, 0.7806, 0.2407], ["La", 0.299, 0.3152, 0.0259], ["Si", 0.1439, 0.5473, 0.0518], ["O", 0.0013, 0.5324, 0.0381], ["O", 0.309, 0.1401, 0.122], ["O", 0.915, 0.2759, 0.2376], ["O", 0.5741, 0.3931, 0.5459], ["O", 0.6408, 0.9488, 0.3036], ["O", 0.2019, 0.4968, 0.9366], ["O", 0.792, 0.7898, 0.5628], ["O", 0.3518, 0.3274, 0.5051], ["Si", 0.3202, 0.9385, 0.7129], ["Si", 0.5795, 0.3866, 0.6767], ["O", 0.3917, 0.6852, 0.0913], ["O", 0.107, 0.7035, 0.5505], ["O", 0.7903, 0.607, 0.2567], ["Si", 0.0152, 0.4622, 0.6515], ["Si", 0.8816, 0.4692, 0.0059], ["O", 0.1186, 0.0708, 0.9516], ["Si", 0.8171, 0.9015, 0.9874], ["O", 0.104, 0.0314, 0.1659], ["O", 0.7148, 0.397, 0.7173], ["O", 0.9468, 0.9374, 0.0331], ["Si", 0.9002, 0.3044, 0.3673], ["La", 0.4046, 0.0132, 0.0115], ["O", 0.9816, 0.3325, 0.6746], ["O", 0.1181, 0.5013, 0.7346], ["La", 0.635, 0.163, 0.3323], ["Si", 0.9781, 0.2559, 0.7897], ["Si", 0.9755, 0.2656, 0.1178], ["Si", 0.6968, 0.7046, 0.5125], ["O", 0.0239, 0.8946, 0.5829], ["Si", 0.6974, 0.574, 0.1633], ["O", 0.6566, 0.0686, 0.6588], ["O", 0.6149, 0.8926, 0.7774], ["Si", 0.1019, 0.0368, 0.822], ["Si", 0.5472, 0.0458, 0.5792], ["Si", 0.5192, 0.7468, 0.0812], ["O", 0.1661, 0.6782, 0.0636], ["Si", 0.0288, 0.043, 0.0567], ["O", 0.3862, 0.879, 0.8137], ["O", 0.3874, 0.1676, 0.8872], ["O", 0.426, 0.8589, 0.3799], ["O", 0.0589, 0.1492, 0.7615], ["O", 0.7481, 0.5903, 0.4698], ["O", 0.1857, 0.1719, 0.3145], ["O", 0.4092, 0.3644, 0.1745], ["O", 0.5312, 0.8164, 0.9647], ["O", 0.5937, 0.9404, 0.5082], ["O", 0.5727, 0.2941, 0.9339], ["O", 0.6299, 0.7582, 0.4078], ["O", 0.4985, 0.694, 0.7955], ["O", 0.1876, 0.5924, 0.3744], ["Si", 0.792, 0.4996, 0.7637], ["O", 0.628, 0.6735, 0.1081], ["O", 0.4261, 0.4996, 0.3979], ["Si", 0.0828, 0.6089, 0.4591], ["Si", 0.2221, 0.0876, 0.2189], ["O", 0.7415, 0.8903, 0.1064], ["O", 0.9622, 0.6319, 0.3946], ["O", 0.2838, 0.871, 0.0438], ["O", 0.1131, 0.28, 0.1025], ["O", 0.2374, 0.0304, 0.7659], ["O", 0.9008, 0.5365, 0.6791], ["O", 0.248, 0.8547, 0.6376], ["O", 0.3006, 0.992, 0.2713], ["O", 0.7101, 0.6061, 0.7711], ["O", 0.1983, 0.8697, 0.4291], ["O", 0.6308, 0.2768, 0.173], ["O", 0.0566, 0.3367, 0.8706], ["O", 0.8533, 0.473, 0.877], ["Si", 0.8413, 0.5624, 0.372], ["Si", 0.6297, 0.9387, 0.1685], ["O", 0.5147, 0.2715, 0.723], ["O", 0.8635, 0.4321, 0.3722], ["O", 0.5951, 0.0557, 0.122], ["O", 0.5907, 0.6691, 0.6012], ["Si", 0.6979, 0.0092, 0.7834], ["O", 0.9898, 0.0718, 0.4146], ["Si", 0.1655, 0.4232, 0.8305], ["Si", 0.295, 0.8716, 0.3295], ["Si", 0.5768, 0.6152, 0.7214], ["La", 0.2939, 0.2186, 0.6518], ["O", 0.8206, 0.7951, 0.9152], ["O", 0.8521, 0.22, 0.8398], ["O", 0.5147, 0.4933, 0.7257], ["O", 0.824, 0.9736, 0.7229], ["La", 0.7275, 0.1948, 0.9976], ["O", 0.1651, 0.1573, 0.5329], ["O", 0.8886, 0.341, 0.0436], ["Si", 0.4695, 0.3927, 0.4564], ["Si", 0.5412, 0.3666, 0.2183], ["O", 0.6003, 0.1023, 0.8492]]}, "run_times": ["r²SCAN and HSE06 on the channel's crystal in our DFT code (4 atoms): 11 s on 16 vCPUs (Intel Xeon).", "melt, quench and vibrations of the glass with PET-MAD, 6 runs (116 atoms): 2,178 to 2,872 s each on 4 vCPUs (AMD EPYC).", "r²SCAN relaxation of the glass in our DFT code, 6 runs (116 atoms): 149 to 492 s each on 16 vCPUs (AMD EPYC).", "levels of the glass in our DFT code, once with HSE06 and twice with dielectric-dependent PBE0, 6 runs (116 atoms): 288 to 485 s each on 16 vCPUs (AMD EPYC, Intel Xeon).", "melt and quench of the insulator on the channel with PET-MAD, 10 runs (293 atoms): 665 to 2,904 s each on 16 vCPUs (AMD EPYC, Intel Xeon).", "r²SCAN relaxation of the stack in our DFT code, 10 runs (383 atoms): 423 to 1,124 s each on 16 vCPUs (Intel Xeon)."]}